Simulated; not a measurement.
{"formula": "Fe5Ni6Rh", "space_group": "Cmmm", "property": "Bader charges", "method": {"name": "r²SCAN, with Bader's analysis of the density", "program": "our DFT code", "known_error": "In our tests on over 100 crystals, our DFT code's and VASP's mean charges of an element differed by 0.01 e in the median, and by about 0.3 e at most, in perchlorates, where our DFT code's match a calculation with all the electrons."}, "notes": ["Sites are numbered by element in the order of the structure's list, and are given only where an element's atoms differ by 0.05 e or more.", "A Bader charge is not an oxidation state: in a salt it's usually smaller, and in an alloy it also counts how the atoms share the space.", "Our own script averages the atoms' charges, and gives any maximum of the density on a bond between two like atoms of a non-metal or metalloid to those atoms.", "Electrons between the atoms, as in an electride, count as an atom's unless the density has a maximum there.", "The remaining notes are on the crystal's structure and ground state.", "r²SCAN puts the magnetic metals Cr, Fe and Co too low in energy beside many of their compounds, so one that has been made can seem unstable, most of all where that element is among its competing phases.", "r²SCAN can give a metal moments that are too large, or that the real one lacks, and can choose the wrong order."], "caution": "The crystal's structure or ground state is in some doubt; see the notes after the results.", "structure": {"cell": {"a": 3.562, "b": 10.769, "c": 7.149}, "sites": [["Fe", "2a", 0, 0, 0], ["Fe", "4i", 0, 0.3325, 0], ["Fe", "4j", 0, 0.3345, 0.5], ["Ni", "4l", 0, 0.5, 0.2437], ["Ni", "8n", 0, 0.1674, 0.249], ["Rh", "2d", 0, 0, 0.5]], "relaxed_in": "r²SCAN", "starting_structure": "a calculated one from the Alexandria database"}, "values": {"mean_charges_e": {"Fe": 0.39, "Ni": -0.24, "Rh": -0.51}, "charges_of_unlike_sites_e": {"Fe1": 0.33, "Fe2": 0.33, "Fe3": 0.47}, "mean_basin_volumes_Å3": {"Fe": 10.6, "Ni": 11.5, "Rh": 14.8}}, "ground_state": {"method": "r²SCAN", "program": "our DFT code", "energy_above_hull_meV_per_atom": 31, "magnetic_order": "ferromagnetic"}, "notes_on_the_results": {"notes": ["The remaining notes are on the crystal's structure and ground state.", "The ground state leaves out spin–orbit coupling, which is strong on Rh, and can change or remove the moments, and with them the order and any gap."]}, "run_times": {"this_property": ["Our DFT code, r²SCAN single point with Bader charges (12 atoms, 750 k-points, spin-polarised): 66 s on 16 vCPUs (AMD EPYC)."]}}